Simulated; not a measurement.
{"formula": "VNiGe", "space_group": "Pnma", "property": "magnetic moments under pressure", "method": {"name": "r²SCAN, from cells of slightly less and more volume with the shape and atoms relaxed, at 0 K", "program": "dft", "known_error": "In our tests of r²SCAN on three strongly magnetic metals, the net moment's fall with pressure was within 12% of the measured one in two of them, but three times too small in YFe₂, and in 29 crystals whose d ln m/d ln V was 1 or more, another meta-GGA found no magnetic order in half, and typically differed by a factor of two in the rest."}, "notes": ["r²SCAN can give V, Cr or Mn moments that are too large, or that the real metal lacks, and may then make it far too soft. In one test, on ten metals in which a third or more of the atoms were of those elements and had at least 1 μB, three bulk moduli were 24 to 43% below the measured ones, and the rest within 18%.", "The remaining notes are on the crystal's structure and ground state.", "r²SCAN can give a metal moments that are too large, or that the real one lacks, and can choose the wrong order.", "r²SCAN's large moments on V made several metals' volumes over 5% too large in our tests."], "values": {"log_moment_slope_with_log_volume": 1.97, "hydrostatic_bulk_modulus_GPa": 155}, "structure": {"cell": {"a": 5.991, "b": 3.771, "c": 6.994}, "sites": [["V", "4c", 0.0259, 0.25, 0.1859], ["Ni", "4c", 0.1452, 0.25, 0.5587], ["Ge", "4c", 0.2586, 0.25, 0.8778]], "relaxed_in": "r²SCAN", "starting_structure": "a calculated one from the Materials Project"}, "ground_state": {"method": "r²SCAN", "program": "dft", "energy_above_hull_meV_per_atom": 0, "magnetic_order": "antiferromagnetic"}, "notes_on_the_results": {"notes": ["With 2% less and more volume (steps of 0.02 in ln V), and the shape and atoms relaxed, in the same magnetic order, the pressure changes by +3.24 and −2.95 GPa, which is a bulk modulus of 155 GPa. Each 1% of volume changes a by 0.43%, b by 0.29% and c by 0.28%.", "The integral of the spin density's size, which is 0.75 μB per atom, changes by −4.01% when squeezed and by +3.88% when stretched, so d ln m/d ln V is 1.97."]}, "run_times": {"this_property": ["r²SCAN relaxation in a fixed cell, 6 runs (12 atoms, 540 k-points, spin-polarised): from 42 s (2 steps) to 93 s (4 steps) on 16 vCPUs (AMD EPYC), summing to 6.4 min."]}}